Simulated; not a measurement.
{"formula": "GaTeBr", "space_group": "Cmc2_1", "property": "spin–orbit splittings at the band edges", "method": {"name": "r²SCAN with spin–orbit coupling", "program": "dft", "known_error": "In our tests on 11 semiconductors with no atom heavier than tellurium, r²SCAN's split-off energies were typically 5% under the measured ones (in Carrier and Wei, arXiv:cond-mat/0403409), while its gaps are usually too narrow, and its spin splittings have had only one test against measurement (Sakano et al., arXiv:1205.3005)."}, "notes": ["The bands, and so the gap, were made self-consistent with spin–orbit coupling, with no atom moved.", "Coordinates of k are in the reciprocal axes of the conventional cell.", "The remaining notes are on the crystal's structure and ground state.", "The gap in r²SCAN+rVV10 is typically 20 to 30% too narrow, by our tests.", "With spin–orbit coupling a gap in r²SCAN+rVV10 is usually too narrow, so it needn't be nearer the real one than the gap without."], "caution": "Some of these results are doubtful; see the notes after them.", "values": {"r²SCAN_gap_without_the_coupling_eV": 2.45, "r²SCAN_gap_with_the_coupling_eV": 2.22, "valence_top_at": "near k = (0.01, 0, 0)", "conduction_bottom_at": "near k = (0.01, 0.04, 0.37)", "valence_spin_splitting_meV": 41, "valence_spin_splitting_coefficient_α_eV_Å": 0.99, "conduction_spin_splitting_meV": 33}, "structure": {"cell": {"a": 4.091, "b": 15.188, "c": 5.965}, "sites": [["Ga", "4a", 0, 0.1909, 0], ["Te", "4a", 0, 0.3391, 0.2284], ["Br", "4a", 0, 0.0721, 0.2481]], "relaxed_in": "r²SCAN+rVV10", "starting_structure": "a calculated one from the Open Quantum Materials Database"}, "ground_state": {"method": "r²SCAN+rVV10", "program": "dft", "energy_above_hull_meV_per_atom": 0, "magnetic_order": "none"}, "notes_on_the_results": {"notes": ["Without the coupling, the valence edge at Γ has three levels within 191 meV. With it, the second pair of levels there lies 130 meV lower than the first, and the third 684 meV lower. The closest fit to one threefold level has a split-off energy of 604 meV. That doesn't count as a value, since without the coupling another level lies only 285 meV beyond them, and may be among those pairs.", "Without the coupling, the conduction edge isn't a threefold level that lies clear of the other bands, so it gets no split-off energy.", "Spins at the valence edge: the band's two branches lie 41 meV apart. The edge lies 0.021 Å⁻¹ from Γ, where time reversal makes them meet, and 11 meV higher than the band there. Near Γ they part by 2αk, with a linear coefficient α of 0.99 eV Å along [1 0 0] and next to nothing across it. The spins keep mostly to one axis, along [0 1 0]. Their component along it makes up 100% of their squared length, with each direction of k weighted by its splitting squared. Rashba's pattern makes up 50% of the spins' squared length, with the same weights.", "Spins at the conduction edge: the band's two branches lie 33 meV apart. The edge lies 0.134 Å⁻¹ from the zone-boundary point k = (0, 0, 0.5), where time reversal makes them meet, and 134 meV lower than the band there. That is more than the splitting, so the edge has been moved by something else, and no linear coefficient describes it."]}, "run_times": {"this_property": ["r²SCAN single point, 2 runs (6 atoms): 6 s (48 k-points) and 9 s (200 k-points) on 4 vCPUs (AMD EPYC).", "r²SCAN single point with band energies, 3 runs (6 atoms, 48 k-points): from 7 s (bands at 21 k-points) to 13 s (bands at 83 k-points) on 4 vCPUs, summing to 27 s.", "r²SCAN+SOC single point with band energies (6 atoms, 48 k-points, with a search for the band edges over many further k-points): 14 s on 16 vCPUs (AMD EPYC).", "Together these used 6.5 vCPU-minutes."]}}